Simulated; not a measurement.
{"formula": "MgGaRhO4", "space_group": "P4_122", "property": "elastic stiffness", "method": {"name": "r²SCAN, from the stresses under strains of about 1% with the atoms relaxed, at 0 K", "program": "dft", "known_error": "In our tests of r²SCAN on semiconductors and insulators without moments, the bulk modulus was typically 6% from the measured one (167 crystals), and the shear modulus 4%, mostly too high (57)."}, "notes": ["The constants are the independent ones, in Voigt's notation, with x along a and y in the plane of a and b.", "The first three moduli are a polycrystal's, as Hill's means of Reuss's and Voigt's bounds, and they give the sound speeds and the Debye temperature. The hydrostatic bulk modulus is a single crystal's, in the limit of zero pressure. The minimum conductivity is Cahill's estimate of what vibrations alone would carry in the same solid fully disordered, at high temperature, and isn't the crystal's.", "An elastically stable crystal can still have unstable vibrations.", "The remaining notes are on the crystal's structure and ground state.", "In our tests on compounds of Rh, Ir, Pd, Pt or Au with oxygen or a halogen, the gap in r²SCAN was typically 30 to 50% narrower than HSE06's, which may itself be too wide."], "caution": "The crystal's structure or ground state is in some doubt; see the notes after the results.", "structure": {"cell": {"a": 5.971, "c": 8.437}, "sites": [["Mg", "4c", 0.2539, 0.2539, 0.375], ["Ga", "4a", 0, 0.2421, 0], ["Rh", "4b", 0.5, 0.2419, 0], ["O", "8d", 0.0144, 0.2426, 0.7632], ["O", "8d", 0.2429, 0.47, 0.992]], "relaxed_in": "r²SCAN", "starting_structure": "a calculated one from the Open Quantum Materials Database"}, "values": {"bulk_modulus_GPa": 186, "shear_modulus_GPa": 72.4, "young_modulus_GPa": 192, "poisson_ratio": 0.33, "elastically_stable": true, "elastic_constants_GPa": {"C11": 296, "C12": 112, "C13": 153, "C33": 251, "C44": 92.6, "C66": 50.7}, "density_g_per_cm3": 5.76, "hydrostatic_bulk_modulus_GPa": 186, "bulk_modulus_bounds_GPa": [186, 186], "shear_modulus_bounds_GPa": [69.3, 75.6], "universal_anisotropy_index": 0.46, "bulk_over_shear_modulus": 2.57, "young_moduli_along_x_y_z_GPa": [202, 202, 137], "linear_compressibilities_along_x_y_z_per_TPa": [1.76, 1.76, 1.84], "longitudinal_sound_speed_km_per_s": 7.01, "transverse_sound_speed_km_per_s": 3.55, "mean_sound_speed_km_per_s": 3.98, "debye_temperature_K": 536, "minimum_lattice_thermal_conductivity_W_per_m_K": 1.6}, "ground_state": {"method": "r²SCAN", "program": "dft", "energy_above_hull_meV_per_atom": 9, "magnetic_order": "none"}, "notes_on_the_results": {"notes": ["The remaining notes are on the crystal's structure and ground state.", "The crystal lies 9 meV per atom above another structure of this formula, one from OQMD in space group P4_122 too but with its atoms arranged differently."]}, "run_times": {"this_property": ["r²SCAN relaxation in a fixed cell for the elastic constants, 5 runs (28 atoms, 64 k-points): from 10 s (2 steps) to 29 s (5 steps) on 16 vCPUs (AMD EPYC), summing to 1.9 min."]}}